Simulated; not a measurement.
{"formula": "Ag5BiO4", "space_group": "P2_1/c", "property": "refractive index and optical absorption", "method": {"name": "r²SCAN by independent particles, moved to HSE06's gap, without excitons, local fields, phonons or spin–orbit coupling", "program": "dft", "known_error": "In our tests on 54 crystals with direct gaps over 1.2 eV, it missed the refractive index measured below the gap by 3% on average, while Abbe numbers were about a quarter too high, and absorption near the edge was often only half the measured."}, "notes": ["If p, d or f levels of Bi form a band edge, spin–orbit coupling mixes them, which can brighten a weak or forbidden transition, though not one that parity forbids.", "The onsets share the error of HSE06's gap. In our tests on 80 compounds of Cu or Ag, HSE06 missed the measured gap by 0.35 eV on average, and was usually too narrow.", "Coordinates of k are in the reciprocal axes of the conventional cell.", "The remaining notes are on the crystal's structure and ground state.", "r²SCAN puts Cu's and Ag's filled d levels too high, so such a compound's gap is typically 0.8 to 1.5 eV too narrow, and can close."], "caution": "Some of these results are doubtful; see the notes after them.", "structure": {"cell": {"a": 5.902, "b": 8.885, "c": 13.746, "beta": 113.9}, "sites": [["Ag", "2a", 0, 0, 0], ["Ag", "2d", 0.5, 0, 0.5], ["Ag", "4e", 0.1121, 0.1409, 0.6472], ["Ag", "4e", 0.1156, 0.2305, 0.3751], ["Ag", "4e", 0.209, 0.5085, 0.7451], ["Ag", "4e", 0.3743, 0.7278, 0.1224], ["Bi", "4e", 0.4161, 0.6202, 0.3769], ["O", "4e", 0.0535, 0.6339, 0.3795], ["O", "4e", 0.1952, 0.593, 0.1943], ["O", "4e", 0.4314, 0.1377, 0.9422], ["O", "4e", 0.4667, 0.6379, 0.8704]], "relaxed_in": "r²SCAN", "starting_structure": "a measured one from the Crystallography Open Database"}, "values": {"refractive_index_at_long_wavelengths": 2.59, "electronic_permittivity": 6.71, "refractive_index_at_589_nm": 2.87, "refractive_index_at_589_nm_by_polarisation": {"nearly perpendicular to the ab plane": 2.84, "along b": 2.87, "at 7° from a": 2.9}, "birefringence_at_long_wavelengths": 0.032, "birefringence_at_589_nm": 0.059, "abbe_number": null, "onset_of_direct_absorption_at_1_per_μm_eV": 2.62, "onset_above_band_gap_eV": 0.07, "onset_of_direct_absorption_at_10_per_μm_eV": 2.68, "direct_absorption_at_589_nm_per_μm": 0, "efficiency_of_an_ideal_solar_cell_0.5_μm_thick_by_direct_absorption_percent": 9.9}, "ground_state": {"method": "r²SCAN", "program": "dft", "energy_above_hull_meV_per_atom": 0, "magnetic_order": "none"}, "notes_on_the_results": {"notes": ["Every transition is moved up by 0.69 eV, which makes the least direct gap 2.62 eV, as in HSE06. The band gap in HSE06 is 2.56 eV, and without phonons nothing is absorbed between the two.", "The transition across r²SCAN's least direct gap, at a point near k = (0.05, 0, −0.33), is weak: its Kane energy 2|p|²/m is 0.01 eV, as a mean over polarisations. The first transition at that point whose mean Kane energy is 1 eV or more lies 0.93 eV higher. But absorption is strong just above that gap, so the transition across the least direct gap doesn't describe the edge.", "Up to 10 eV, the mean ε₂, smoothed, has a peak of 8.8 at 4.4 eV.", "The mean index rises by 0.4012 from 656 to 486 nm, for an Abbe number of 4.7, which doesn't count, since the crystal absorbs at or near those wavelengths.", "Sunlight (AM1.5G) offers 5.6 mA/cm² above the band gap of 2.56 eV, of which a film 500 nm thick on a mirror, with no reflection at its front, absorbs 4.8 by direct transitions. With only the radiative loss of a perfect absorber with that gap, a film's efficiency would be 9.9%.", "Spin–orbit coupling, which is left out, narrows the least direct gap by 0.17 eV, and may move the onsets by as much."]}, "run_times": {"this_property": ["HSE06 single point with band energies (40 atoms, 16 k-points, bands at 7 k-points): 2.1 min on 32 vCPUs (AMD EPYC).", "r²SCAN single point with independent-particle optics, 2 runs (40 atoms, 30 k-points): 39 s (1 k-point for the optics, 60 empty bands) and 22 min (134 empty bands) on 16 vCPUs (AMD EPYC).", "Together these used 7.0 vCPU-hours."]}}